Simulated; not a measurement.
{"formula": "LaPS4", "space_group": "P2_1/c", "property": "electric field gradients and quadrupole couplings", "method": {"name": "r²SCAN+rVV10", "program": "dft", "known_error": "In our tests on 74 crystals, 83 quadrupole couplings of various elements lay typically 10% from the measured ones, and within 25% four times in five, though small ones can be far off."}, "notes": ["The gradients are for atoms at rest. Vzz is the tensor's principal value of largest size. A coupling is the size of eQVzz/h, for the isotope's tabulated quadrupole moment Q (Stone, IAEA, INDC(NDS)-0833, 2021). A site's number counts its element's sites in the structure's order.", "The remaining notes are on the crystal's structure and ground state.", "The gap in r²SCAN+rVV10 is typically 20 to 30% too narrow, by our tests."], "caution": "Some of these results are doubtful; see the notes after them.", "structure": {"cell": {"a": 8.713, "b": 6.448, "c": 13.427, "beta": 124.96}, "sites": [["La", "4e", 0.074, 0.2166, 0.1657], ["P", "4e", 0.212, 0.2377, 0.4657], ["S", "4e", 0.068, 0.751, 0.5951], ["S", "4e", 0.2487, 0.5249, 0.8962], ["S", "4e", 0.2548, 0.0232, 0.8837], ["S", "4e", 0.3857, 0.2484, 0.1473]], "relaxed_in": "r²SCAN+rVV10", "starting_structure": "a guess, made by putting other elements into another crystal's structure, and relaxing or resizing it with learned potentials"}, "values": {"sites": {"La": {"Vzz_1e21_V_per_m2": 5.99, "asymmetry": 0.71, "Vzz_axis": "at 82° to its shortest bond (to S)", "isotope": "139La", "quadrupole_coupling_size_MHz": 29.8, "highest_NQR_line_MHz": 6.05}, "P": {"Vzz_1e21_V_per_m2": -1.87, "asymmetry": 0.84}, "S1": {"Vzz_1e21_V_per_m2": 16.2, "asymmetry": 0.1, "isotope": "33S", "quadrupole_coupling_size_MHz": 27.1, "highest_NQR_line_MHz": 13.6}, "S2": {"Vzz_1e21_V_per_m2": 16.8, "asymmetry": 0.09, "isotope": "33S", "quadrupole_coupling_size_MHz": 28.2, "highest_NQR_line_MHz": 14.1}, "S3": {"Vzz_1e21_V_per_m2": 16.6, "asymmetry": 0.09, "isotope": "33S", "quadrupole_coupling_size_MHz": 27.9, "highest_NQR_line_MHz": 14.0}, "S4": {"Vzz_1e21_V_per_m2": 18.0, "asymmetry": 0.11, "isotope": "33S", "quadrupole_coupling_size_MHz": 30.2, "highest_NQR_line_MHz": 15.1}}}, "ground_state": {"method": "r²SCAN+rVV10", "program": "dft", "energy_above_hull_meV_per_atom": 51, "magnetic_order": "none"}, "notes_on_the_results": {"notes": ["Where the asymmetry is near 1, Vzz's sign and axis say little.", "The remaining notes are on the crystal's structure and ground state.", "The crystal lies 51 meV per atom above another structure of this formula, one from the Materials Project in space group I4_1/acd."]}, "run_times": {"this_property": ["r²SCAN+rVV10 single point with electric field gradients (24 atoms, 72 k-points): 18 s on 16 vCPUs (AMD EPYC)."]}}